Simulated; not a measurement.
{"formula": "Ni(NO3)2·4H2O", "space_group": "P-1", "property": "band gap", "method": {"name": "HSE06, without phonons or spin–orbit coupling", "program": "dft", "known_error": "In our tests on 44 magnetic insulators of 3d metals, HSE06 missed the measured gap, mostly an edge of absorption, by 0.7 eV on average, and was usually too wide."}, "notes": ["The least direct gap is taken within one spin.", "The nitrate ion also absorbs light near 4.1 eV, by an excitation within the ion, which a band gap leaves out (in water at 303 nm: Holliman et al., 2017, Sci. Rep. 7, 11105).", "HSE06's band edges were sought on its k-mesh, at points where the ground state's bands lie at or near their edges, and where its own levels pointed to a narrower gap. So a place that symmetry doesn't fix is usually taken from those bands, and is only rough.", "Excitations within a partly filled d shell can absorb light far below this gap.", "Coordinates of k are in the reciprocal axes of the conventional cell.", "The remaining notes are on the crystal's structure and ground state.", "r²SCAN+U+rVV10 can choose the wrong magnetic order, or give one to a crystal that really has none."], "caution": "The crystal's structure or ground state is in some doubt; see the notes after the results.", "values": {"band_gap_eV": 5.18, "gap_type": "indirect", "valence_top_at": "Γ", "conduction_bottom_at": "near k = (0.13, 0.43, 0.23)", "least_direct_gap_eV": 5.3, "least_direct_gap_at": "zone-boundary point k = (0, 0.5, 0.5)", "sizes_of_the_largest_moments_within_atomic_spheres_μB": {"Ni": 1.75}}, "structure": {"cell": {"a": 5.404, "b": 7.4, "c": 9.986, "alpha": 67.76, "beta": 78.6, "gamma": 78.42}, "sites": [["N", "2i", 0.1697, 0.2797, 0.0994], ["N", "2i", 0.3472, 0.2039, 0.4109], ["H", "2i", 0.0552, 0.7054, 0.4555], ["H", "2i", 0.2625, 0.3084, 0.7545], ["H", "2i", 0.2262, 0.7249, 0.2178], ["H", "2i", 0.2451, 0.6219, 0.1021], ["H", "2i", 0.2405, 0.8602, 0.4106], ["H", "2i", 0.3038, 0.9401, 0.7716], ["H", "2i", 0.2126, 0.5273, 0.7508], ["H", "2i", 0.4562, 0.9734, 0.8736], ["Ni", "1a", 0, 0, 0], ["Ni", "1h", 0.5, 0.5, 0.5], ["O", "2i", 0.0599, 0.666, 0.8746], ["O", "2i", 0.1588, 0.7327, 0.1318], ["O", "2i", 0.188, 0.1212, 0.391], ["O", "2i", 0.2275, 0.7325, 0.4063], ["O", "2i", 0.2397, 0.1199, 0.0696], ["O", "2i", 0.2637, 0.3305, 0.4753], ["O", "2i", 0.296, 0.0213, 0.8304], ["O", "2i", 0.3393, 0.3678, 0.1011], ["O", "2i", 0.3261, 0.4351, 0.7103], ["O", "2i", 0.4218, 0.8292, 0.626]], "relaxed_in": "r²SCAN+U+rVV10 (U = 2.4 eV on Ni)", "starting_structure": "a calculated one from the Materials Project"}, "ground_state": {"method": "r²SCAN+U+rVV10", "program": "dft", "energy_above_hull_meV_per_atom": 0, "band_gap_eV": 3.74, "magnetic_order": "ferromagnetic", "kind_of_order_is_decided_in_this_method": false}, "notes_on_the_results": {"notes": ["Both edges belong to the majority spin.", "The remaining notes are on the crystal's structure and ground state.", "The magnetic order is undecided, since the lowest states are too close to rank with confidence.", "The gap depends on the order: in r²SCAN+U+rVV10 and on the same k-points, another state, with opposed spins and no net moment, has a gap that is 0.10 eV wider."]}, "run_times": {"this_property": ["HSE06 single point with band energies (42 atoms, 18 k-points, bands at 8 k-points, spin-polarised): 60 s on 16 vCPUs (AMD EPYC)."]}}